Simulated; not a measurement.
{"formula": "BeSiN2", "space_group": "I-42d", "property": "orbital make-up of the electronic states", "method": {"name": "r²SCAN, with Löwdin's projections of the states", "program": "our DFT code", "known_error": "In our tests on 61 crystals, our DFT code and VASP agreed within 0.05 eV on a centre and 1 point on a share nine times in ten, but another choice of orbitals often changes a share by 10 to 60% of itself, and typically moves a centre by 0.1 eV, or by 0.3 for an early metal's d and 0.7 for a metal's p."}, "notes": ["Our DFT code projects the states on free atoms' orbitals, made orthogonal by Löwdin's method, and our own script averages over energy, so counts and shares are approximate.", "A shell's centre is the mean energy of the middle 80% of its filled states, over all its element's atoms, and its marks are the means around their 10% and 90% points. Its count includes its share of the bonds, so a formally empty shell has one too.", "What a shell has below the lowest energy that is counted, as in the 2s bands of N, O and F, is left out, so its count can be short.", "Energies are from the valence-band top, and states are counted down to −12 eV. A shell may have gaps between its marks, so its centre is a mean and needn't be a level. Weight in a distant band can pull a mark far out, and the centre too.", "The shares of the highest filled and the lowest empty state are means over any states that are degenerate with them. Those within 0.3 eV can differ, since a flatter band nearby can outweigh that state.", "The remaining notes are on the crystal's structure and ground state.", "The gap in r²SCAN is typically 20 to 30% too narrow, by our tests."], "caution": "Some of these results are doubtful; see the notes after them.", "values": {"filled_shells": {"Si 3p": {"electrons_per_atom": 1.1, "centre_eV": -4.05, "lower_mark_eV": -6.5, "upper_mark_eV": -1.7}, "N 2p": {"electrons_per_atom": 4.4, "centre_eV": -2.82, "lower_mark_eV": -6.2, "upper_mark_eV": -0.6}}, "shares_within_0.3_eV_of_the_valence_band_top_percent": {"N 2p": 91, "Si 3p": 1, "the rest": 8}, "shares_within_0.3_eV_of_the_conduction_band_bottom_percent": {"Si 3p": 36, "N 2p": 3, "the rest": 61}, "shares_of_the_highest_filled_state_percent": {"N 2p": 94, "the rest": 5}, "shares_of_the_lowest_empty_state_percent": {"Si 3p": 35, "N 2p": 1, "the rest": 64}}, "structure": {"cell": {"a": 4.051, "c": 8.116}, "sites": [["Be", "4a", 0, 0, 0], ["Si", "4b", 0, 0, 0.5], ["N", "8d", 0.2558, 0.25, 0.125]], "relaxed_in": "r²SCAN", "starting_structure": "a calculated one from the Alexandria database"}, "ground_state": {"method": "r²SCAN", "program": "our DFT code", "energy_above_hull_meV_per_atom": 0, "magnetic_order": "none"}, "notes_on_the_results": {"notes": ["The rest of the states lies in shells that aren't named, such as most elements' outer s, or in no orbital, as between the atoms. At the conduction-band bottom it is so large that the named shells are a poor description."]}, "run_times": {"this_property": ["Our DFT code, r²SCAN single point with density of states (8 atoms, 7×7×7 k-mesh, 15×15×15 k-mesh for the density of states): 20 s on 4 vCPUs (AMD EPYC)."]}}